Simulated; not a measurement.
{"material": "amorphous Si₇₂B₁₂Al₉Y₇ oxide", "family": "silicate glasses and oxynitrides", "design": {"base": "Si", "second": "B", "second_percent": 12, "third": "Al", "third_percent": 9, "fourth": "Y", "fourth_percent": 7, "nitrogen": 0}, "nominal_atomic_percent": {"Al": 3.15, "B": 4.2, "O": 65.03, "Si": 25.17, "Y": 2.45}, "method": "The learned potential PET-MAD-S 1.6 cooled 6 melts of about 101 atoms (starting temperature 4400 to 4500 K) at 120 K/ps, with its pressure corrected to DFT's, to 45% of their starting temperature, and then to 300 K in a few ps. r²SCAN+rVV10 then relaxed each glass's atoms and volume at 0 K. Springs kept the hot anions from pairing. So fast a quench leaves more disorder than a real glass has, and the composition may really crystallise or unmix. VASP then calculated the cells in r²SCAN+rVV10 at one k-point, without spin. A cell counts as relaxed if no force is over 0.15 eV/Å. A learned potential proposes how the ions follow a strain or a field, and directions in which it slides are pinned. That can leave one cell's modulus a fifth too high. The moduli are Voigt's averages, an upper bound. Neighbours are counted within 1.32 times the cation's usual distance to its three nearest anions, and their means are over the cations. The mean bond length averages each kind of bond's median. The formation energy is from the elements' crystals and molecules, whose runs had their own cutoff and k-meshes, with no correction. The electrons' responses are plain r²SCAN's. The spectrum is of independent electrons on a finer mesh, with the empty bands raised by HSE06's shift. Tauc's line is fitted where α is 30,000 to 200,000 per cm, and no gap is given where it ends well below the cells' lowest transitions. The index is at 633 nm, from ε∞ in a finite field, with that spectrum's dispersion.", "check_against_measurements": {"summary": "Against measurements on dense films and bulk glasses of oxides and oxynitrides, this method's mean error, and its root-mean-square error in a change, were: density 1% low and 5% (45 cases); Young's modulus 18% low and 21% (29 cases); index 1% high and 3% (34 cases); dielectric constant κ 3% low and 37% (76 cases); Tauc gap 13% low and 23% (31 cases, and 1 with no value). Over amorphous materials of all sorts, they were 1% high and 2% for 50 bond lengths, and 1% high and 13% for 53 coordination numbers. No formation energy or thermal conductivity was compared.", "properties": {"density": {"bar": "met", "least_change_taken_as_resolved": "12%"}, "Young's modulus": {"bar": "missed, with an error in a change of 21% (23% among films), against a bar of 11% and 64% for predicting no change", "least_change_taken_as_resolved": "26%"}, "refractive index": {"bar": "missed, with an error in a change of 4.1% among films, against a bar of 3.5% and 19% for predicting no change", "least_change_taken_as_resolved": "7%"}, "dielectric constant κ": {"bar": "missed, with an error in a change of 37% (45% among films), against a bar of 15% and 90% for predicting no change", "least_change_taken_as_resolved": "45%"}, "Tauc gap": {"bar": "missed, with an error in a change of 23%, against a bar of 9% and 39% for predicting no change", "least_change_taken_as_resolved": "26%"}, "mean bond length": {"bar": "missed, with an error in a change of 2.7% among films, against a bar of 2% and 22% for predicting no change", "least_change_taken_as_resolved": "4%"}, "mean coordination number": {"bar": "missed, with an error in a change of 13% (15% among films), against a bar of 10% and 69% for predicting no change", "least_change_taken_as_resolved": "17%"}}}, "density_g_per_cm3": {"mean": 2.443, "standard_error": 0.02, "cells": 6}, "youngs_modulus_gpa": {"mean": 62.276, "standard_error": 2.509, "cells": 6}, "refractive_index": {"mean": 1.512, "standard_error": 0.005, "cells": 4}, "static_dielectric_constant": {"mean": 4.733, "standard_error": 0.101, "cells": 4}, "tauc_gap_ev": {"mean": 6.84, "standard_error": 0.044, "cells": 4}, "mean_coordination": {"mean": 4.014, "standard_error": 0.028, "cells": 6}, "mean_bond_length_angstrom": {"mean": 1.682, "standard_error": 0.009, "cells": 6}, "formation_energy_ev_per_atom": {"mean": -2.988, "standard_error": 0.011, "cells": 6}, "reuss_lower_bound_on_youngs_modulus_gpa": 54.599, "neighbours": {"Al": {"O": {"number": 4.105, "median_distance_angstrom": 1.769}}, "B": {"O": {"number": 3.0, "median_distance_angstrom": 1.368}}, "O": {"Al": {"number": 0.198, "median_distance_angstrom": 1.769}, "B": {"number": 0.198, "median_distance_angstrom": 1.368}, "Si": {"number": 1.546, "median_distance_angstrom": 1.62}, "Y": {"number": 0.218, "median_distance_angstrom": 2.332}}, "Si": {"O": {"number": 4.007, "median_distance_angstrom": 1.62}}, "Y": {"O": {"number": 5.733, "median_distance_angstrom": 2.332}}}, "spectrum": {"note": "Near and below the gap it includes the defect states that so fast a quench leaves.", "photon_energy_ev": [5.8, 6.3, 6.8, 7.3, 7.8, 8.3, 8.8, 9.3, 9.8], "epsilon_2": [0.0, 0.002, 0.025, 0.054, 0.15, 0.42, 0.603, 0.848, 1.133]}, "notes_on_the_results": {"remarks": ["HSE06's highest filled and lowest empty levels at Γ, which may be a defect's, lie 6.23, 6.07, 6.25, 6.59 eV apart in the cells. It puts the six levels on each side of the gap 1.20 eV further apart, on average, than r²SCAN does.", "Tauc's line is fitted to the cells' mean r²SCAN spectrum of independent electrons, raised by that much, where α is 30,000 to 200,000 cm⁻¹. α first reaches 10,000 cm⁻¹ at 7.25 eV and 100,000 cm⁻¹ at 8.35 eV.", "The cells' own indices are 1.505, 1.525, 1.514, 1.506, and those cells' mean density is 2.450 g/cm³."]}, "run_times": ["melt and quench on the learned potential PET-MAD-S 1.6 (with VASP's single points, to correct its pressure), 6 runs (100 to 103 atoms): 4,561 to 7,177 s each on 4 vCPUs (AMD EPYC, Intel Xeon).", "r²SCAN+rVV10 relaxation in VASP, 6 runs (100 to 103 atoms): 313 to 926 s each on 16 vCPUs (AMD EPYC).", "r²SCAN response to a field in VASP, 4 runs (100 to 103 atoms): 845 to 1,879 s each on 16 vCPUs (AMD EPYC, Intel Xeon).", "r²SCAN+rVV10 force constants in VASP, 4 runs (100 to 103 atoms): 627 to 889 s each on 16 vCPUs (AMD EPYC).", "r²SCAN+rVV10 elastic constants in VASP, 6 runs (100 to 103 atoms): 819 to 2,569 s each on 16 vCPUs (AMD EPYC, Intel Xeon).", "HSE06 levels in VASP, 4 runs (100 to 103 atoms): 186 to 209 s each on 16 vCPUs (AMD EPYC).", "r²SCAN optical spectrum in VASP, 4 runs (100 to 103 atoms): 501 to 785 s each on 16 vCPUs (AMD EPYC).", "r²SCAN response to a field in VASP (again, by damped steps, as the Born charges had missed their sum rule) (103 atoms): 2,459 s on 16 vCPUs (AMD EPYC)."]}